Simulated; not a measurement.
{"formula": "CaAgScS3", "space_group": "P2_1/m", "property": "point defect", "of": {"defect": "Ag on Ca's site"}, "method": {"name": "DD-RSH-CAM supercell at one k-point, with the atoms held where r²SCAN left them after a search in PBEsol, and corrected for its size", "program": "VASP 6.6.1, with our DFT code for the band gap and the permittivities, and pydefect 0.10.1 for the correction"}, "notes": ["Charges from +1 to −3 were calculated, in a supercell of 48 atoms whose images lie 10.0 Å apart. There, at one mean-value k-point, away from Γ, VASP relaxed 17 defect structures with PBEsol, and then, with r²SCAN, the best at each charge that the defect held. A relaxation stops, often at its first step in the second functional, once it is predicted to gain under 4 meV more in the first or 8 meV in the second, and that gain is counted. One that runs out of steps may have up to 50 meV left. The size correction (after Kumagai and Oba) uses a static permittivity of 16 to 30 by axis.", "VASP then ran DD-RSH-CAM on three of the defect's structures and on the perfect cell, with the atoms held. Those are the states that were stable in r²SCAN or might become so, with any other spin that lay lowest in PBEsol but that neither of the two could hold, and the hybrid hasn't tested any other charge. The valence-band top is the perfect cell's highest level, moved by r²SCAN's step from its k-point to the true top, and the gap of 2.0 eV is DD-RSH-CAM's by our DFT code. DD-RSH-CAM's share of exact exchange falls from 100% at short range to 15% at long range, which is the inverse of the crystal's electronic permittivity, and is half way between at 0.4 Å.", "The remaining notes are on the crystal's structure and ground state.", "r²SCAN puts Cu's and Ag's filled d levels too high, so such a compound's gap is typically 0.6 to 1.1 eV too narrow, and can close."], "caution": "Some of these results are doubtful; see the notes after them.", "structure": {"cell": {"a": 7.275, "b": 3.821, "c": 9.247, "beta": 106.5}, "sites": [["Ag", "2e", 0.112, 0.25, 0.0909], ["Ca", "2e", 0.26, 0.25, 0.7899], ["Sc", "2e", 0.6886, 0.25, 0.6536], ["S", "2e", 0.0659, 0.25, 0.3445], ["S", "2e", 0.567, 0.25, 0.3654], ["S", "2e", 0.6905, 0.25, 0.9583]], "relaxed_in": "r²SCAN", "starting_structure": "a calculated one from the Open Quantum Materials Database"}, "values": {"stable_charges": null, "transition_levels": null}, "ground_state": {"method": "r²SCAN", "program": "our DFT code", "energy_above_hull_meV_per_atom": 80, "magnetic_order": "none"}, "notes_on_the_results": {"notes": ["Its levels in DD-RSH-CAM aren't settled, since at a charge of 0 a carrier has a wide orbital, which in so small a cell gains up to 0.3 eV too much by exchange with itself.", "Counting from the valence-band top, the study from r²SCAN's energies, in HSE06's gap of 1.6 eV, has (0/−1) shallow, about 0.017 eV from the valence-band top by a hydrogen-like model.", "These further numbers aren't settled. By DD-RSH-CAM's own states, at +1, 0 and −1, (0/−1) lies 0.07 eV above the valence-band top. The energy of so spread a hole depends on the cell. At its one k-point, the perfect crystal's highest filled level lies 0.44 eV below the valence-band top, and the hole gains up to 0.27 eV by exchange with itself."], "on_the_method": {"known_error": "This sort of defect wasn't checked systematically, but donors' levels deeper than 0.1 eV were 0.4 eV from measured ones on average, and anion vacancies' 0.2 eV."}}, "run_times": {"this_property": ["Our DFT code, r²SCAN DFPT permittivity and Born charges with their ground state (12 atoms, 96 k-points, further k-points of its own for the field's response): 67 s on 16 vCPUs (AMD EPYC).", "Our DFT code, RPA@r²SCAN dielectric matrix at one q-point with its ground state (12 atoms, 2 k-points, 1,028 empty bands, 150 eV screening cutoff): 19 s on 16 vCPUs (AMD EPYC).", "Our DFT code, DD-RSH-CAM single point (12 atoms, 70 k-points): 1.8 min on 16 vCPUs (AMD EPYC).", "Our DFT code, DD-RSH-CAM's screened stand-in single point with band energies (12 atoms, 70 k-points, bands at 2 k-points): 2.3 min on 16 vCPUs (AMD EPYC).", "Our DFT code, r²SCAN single point (12 atoms, 36 k-points): 8 s on 4 vCPUs (AMD EPYC).", "Our DFT code, HSE06 single point with band energies (12 atoms, 70 k-points, bands at 2 k-points): 2.1 min on 16 vCPUs (AMD EPYC).", "Our DFT code, r²SCAN single point with band energies (12 atoms, 80 k-points, bands at 4 k-points): 8 s on 4 vCPUs (AMD EPYC).", "Our DFT code, r²SCAN DFPT Γ-point phonons, permittivity and Born charges with their ground state (12 atoms, 96 k-points, further k-points of its own for the field's response): 1.7 min on 16 vCPUs (AMD EPYC).", "pydefect, finite-size charge corrections, 18 runs: 2 to 3 s each on 4 vCPUs (AMD EPYC), summing to 45 s.", "Its runs, timed or not, include those on the perfect crystal, and the semilocal search for the defect's structures."]}}